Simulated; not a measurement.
{"formula": "AgCl", "space_group": "Fm-3m", "property": "the electronic and static permittivities, Born charges and optical vibrations at Γ", "method": {"name": "the dielectric response, starting from the crystal as relaxed in PBEsol", "program": "our DFT code", "run_in": "PBEsol", "as_run": ["Our DFT code calculated the response to a field and the vibrations at Γ by perturbation theory in PBEsol, for the relaxed crystal."], "by_quantity": ["birefringence: PBEsol, of the electrons alone, at long wavelengths; in size", "refractive index: PBEsol, of the electrons alone, at long wavelengths"], "in_general": "Perturbation theory gives the electronic permittivity and, except in most magnets, the Born charges. Where it can't take the ground state's functional, another stands in. Harmonic vibrations give the ions' part. Against measurements, r²SCAN's electronic permittivity was typically 5% off (HSE06's 2%), at worst 31% high or 66% low, and the top frequency 3%. Across 120 crystals, r²SCAN's static permittivity was typically 4% off below 20, and 21% above. Our DFT code gives the electrons' response and force constants. A repeat uses VASP. Our own scripts take slopes where runs give only forces or Berry phases, impose symmetry and sum rules, find the modes, and apply Gonze and Lee's formulas."}, "notes": ["Our DFT code calculated the response to a field and the vibrations at Γ by perturbation theory in PBEsol, for the relaxed crystal."], "values": {"electronic_permittivity": 5.52, "static_permittivity": 12.4, "refractive_index": 2.35, "birefringence": 0, "lowest_optical_vibration_at_Γ_in_cm⁻¹": 116, "highest_vibration_at_Γ_without_the_longitudinal_shift_in_cm⁻¹": 116, "highest_vibration_at_Γ_with_the_longitudinal_shift_in_cm⁻¹": 174}, "structure": {"cell": {"a": 5.448}, "sites": [["Ag", "4a", 0, 0, 0], ["Cl", "4b", 0.5, 0.5, 0.5]], "relaxed_in": "PBEsol", "starting_structure": "a measured one from the Crystallography Open Database"}, "notes_on_the_results": {"notes": ["Electronic permittivity ε∞, with the ions held: 5.52. Well below the gap and above the vibrations, the mean gives a refractive index of 2.350.", "Born charges in e, as means over directions: Ag +1.42, Cl −1.42.", "Static permittivity, with the ions free and the cell held: 12.4. The ions' part comes from the vibration at 116 cm⁻¹, whose kinetic energy is 75% Cl and 25% Ag.", "Optical vibrations at Γ, without the longitudinal shift, in cm⁻¹: 116* (×3). Those marked * are infrared-active. With the field that a long polar wave brings, the highest frequency in any direction is 174 cm⁻¹."]}, "run_times": {"this_calculation": ["Our DFT code, PBEsol DFPT Γ-point phonons, permittivity and Born charges with their ground state (2 atoms, 6×6×6 k-mesh, 6×6×6 k-mesh for the field's response in a reduced basis): 19 s on 4 vCPUs (Intel Xeon)."]}}